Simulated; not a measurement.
{"subject": "A step of wet etching: the Si–H bond of SiH(SiH₃)F–H, attacked in water by peracetic acid, as an oxidant, with 3 further water molecules", "context": "The cluster is a free molecule that stands for one site of silicon, with no lattice to hold it. The etchant is met in mixtures of HF, H₂O₂ and acetic acid. Clusters and etchants are crossed systematically, so this needn't be a workable etch, and one step's rate isn't a film's etch rate.", "cluster_smiles": "F[SiH:1]([SiH3])[H:2]", "etchant_smiles": "[OH:3][O:4]C(C)=O", "numbered_atoms": "1 is the centre, 2 leaves it, and 3 or an atom like it attacks, and parts from 4. Protons on N, O, S and halogens are free to move, so the names are of the starting forms.", "total_charge": 0, "method": {"search": "A learned potential (OrbMol-v2), with a correction for the solvent that we fitted to DFT, searched at random for the complexes, intermediates and saddles, with protons passing directly or by way of the other molecules. It kept only paths on which the named etchant breaks the named bond, though a water may bind the centre too, and which leave the cluster's other bonds whole. So an attack by another of the molecules, on another bond or on a capping group may be faster. Most of that search ran on a quicker network that we taught to copy the potential, which then refined the lowest. All structures are closed shells, so no path by way of radicals, or of the solid's own electrons and holes, was searched.", "structures_and_vibrations": "B3LYP-D4 in PySCF, in a C-PCM continuum of water with SMD's radii (but at least 2 Å for metals), then converged the lowest candidates, followed each saddle downhill to both its ends by relaxations in short steps, and gave the vibrations, by differences of its forces. Its basis is def2-SVP on H to F, and def2-TZVP on heavier atoms without the main groups' f functions, with diffuse functions on N, chalcogens and halogens. Every structure, vibration and energy here is from DFT or beyond. ", "energies": "Final energies are single points by PySCF, in the def2-TZVPD basis with density fitting, in SMD's continuum of water at 25 °C, with SMD18's radii for Br and I and at least 2 Å for each metal. Elements past Kr have def2's scalar-relativistic core potentials, and there is no other relativity, no spin–orbit coupling and no counterpoise correction. The second continuum is C-PCM, with 1.2 times the van der Waals radii (1.32 Å for H, and at least 2.4 Å for metals) and no surface tensions. The values in a vacuum are on the same structures. There most ions with two or more negative charges don't bind their last electrons, which only the basis holds in. CCSD(T) is a composite estimate of its basis limit in a vacuum, with ωB97M-V's solvation energy added: Hartree–Fock in quadruple zeta, MP2's correlation extrapolated from triple and quadruple zeta (both by PySCF), and Psi4's DLPNO-CCSD(T) less its local MP2 in triple zeta, with its normal cut-offs, but for a tight one on pairs and looser ones on triples. The bases are jun-cc-pV(n+d)Z for H, B to F and Al to Cl, cc-pwCVnZ for the d block, and aug-cc-pwCVnZ less its highest diffuse shell for the heavier p block, with core potentials from Cu on. The d block's outer cores and the heavier p block's d shells are correlated, and other cores are frozen. On 14 small reactions of ours, the local approximation was 0.014 eV (0.6% of their mean size) from canonical CCSD(T) on average, and at most 0.04 eV (3%), and bound every complex a little too weakly.", "charges_and_bond_orders": "Charges, Wiberg's bond orders (both in intrinsic atomic orbitals) and frontier levels are ωB97M-V's in SMD. Atoms are numbered by their lines in that point's own structure, and angles are in degrees.", "free_energies": "A free energy adds to each method's energy the zero-point and thermal terms of a rigid rotor and harmonic oscillator, with Grimme's free-rotor entropy for soft modes, at 1 mol/L. Each state is the lowest arrangement that was found for it, with no symmetry number or entropy of conformers, so values are for one bond. Changes of conformer and of hydrogen bonds, the moves of protons away from an intermediate's centre or within the reactants' and products' complexes, and a metal's uptake of water are all taken to be fast.", "barriers_and_rates": "The barrier is the largest rise in free energy along the path, from the separate reactants, their complex, or any intermediate that is reached before that rise's top. B3LYP-D4, with estimated thermal terms, judges which minima off the path are so reached. But where such a minimum seemed deep enough to raise the barrier, and its way in lay within about 30 kJ/mol of that top, ωB97M-V at 25 °C settles it for all methods. Every method's barrier is along the path that is lowest by ωB97M-V, which needn't be its own lowest. Rates are Eyring's, with no tunnelling or recrossing. The continuum is that of pure water at 25 °C at every temperature, which is a rough stand-in for a hot or concentrated bath, and its own entropy is counted in the energy. Bringing molecules together costs a gas's entropy here, so a barrier from the separate reactants probably grows too fast with temperature, by roughly 15 kJ/mol in 100 K, and these rates give no reliable activation energy."}, "known_errors": "These calculations missed their check against measurements, in every method. On 31 measured rates of molecules in water, ωB97M-V's barriers are 13 kJ/mol (17%) off on average, which is over a hundredfold in rate. It orders 49 of 53 clearly different pairs of molecules' rates rightly, but its differences are about as far off as the measured ones are large. Against 19 etch rates of Si, Ge and their compounds, each taken as one site's barrier, it's 27 kJ/mol (30%) off, and orders only 16 of 21 clear pairs rightly, so it doesn't predict selectivities. Its 22 activation energies are 30 kJ/mol (51%) too low on average. No molecule tested an oxidation, fluoride's attack on Si, or any bond of Si or Ge but Si–O, and nothing tested HfO₂, ZrO₂, a low-k film or any III–V compound but AlN. For Si–Si and Si–H bonds, ωB97M-V's barriers are 4 kJ/mol (5%) off on average against five etch rates of silicon, in baths with no oxidant. In our oxidations by peroxides, ωB97M-V is on average 14 kJ/mol (about 12% of the barrier) above CCSD(T) at 100 highest saddles whose O–O is over 1.7 Å, by up to 49, but on average level with it at 292 shorter ones. So a barrier with a long O–O is probably too high, and its choice between two mechanisms with unlike O–O lengths is unreliable. The products' complex is the lowest oxidised form that was found, which may lie further steps beyond the last saddle. In our own tests, three new searches in place of the one, with an earlier and less thorough way of following them up, moved 102 barriers by 4 kJ/mol (6%) on average, 13 of them by over 10, and by at most 26. Converging and vibrating the structures again in a triple-zeta basis on every atom moved 21 smaller cases' barriers by 1.2 kJ/mol (1.4%) on average, and by at most 4. The forces leave out the grid's response. Adding it, on a finer grid, moved 34 structures' free energies by 0.3 kJ/mol on average (0.4% of a typical barrier), and by at most 3.", "separate_reactants": {"about": "The zero of every level is the cluster alone at 1 mol/L, and the etchant together with its waters at 1 mol/L, each in the continuum.", "cluster": {"centre": "Si2", "centre's_charge": 0.93, "centre's_neighbours": [{"atoms": "Si2–H4", "group": "H, which leaves", "length_ang": 1.483, "bond_order": 0.92, "charge": -0.16}, {"atoms": "Si2–F1", "group": "F", "length_ang": 1.64, "bond_order": 0.6, "charge": -0.6, "hydrogen_bonds_accepted": 0, "angle_from_the_leaving_atom": 106}, {"atoms": "Si2–Si3", "group": "SiH₃", "length_ang": 2.348, "bond_order": 0.98, "charge": 0.37, "angle_from_the_leaving_atom": 113}, {"atoms": "Si2–H5", "group": "H", "length_ang": 1.483, "bond_order": 0.92, "charge": -0.16, "angle_from_the_leaving_atom": 110}], "highest_filled_eV": -10.294, "lowest_empty_eV": 0.876}, "etchant_with_its_waters": {"molecules": "C₂H₄O₃ + 3 H₂O", "highest_filled_eV": -11.032}}, "mechanism": "oxidation in several steps", "lowest_path_found": [{"point": "the reactants' complex", "molecules": "C₂H₄O₃ + Si₂H₅F + 3 H₂O", "free_energy_at_25_C_kJ_per_mol": {"ωB97M-V": 21.0, "PBE0-D3(BJ)": 23.3, "r²SCAN-D4": 22.0, "LC-ωPBE-D3(BJ)": 22.5, "ωB97M-V in C-PCM": 24.2}, "energy_without_thermal_terms_by_ωB97M-V_kJ_per_mol": -29.6, "centre": "Si2", "centre's_charge": 0.9, "centre's_neighbours": [{"atoms": "Si2–H4", "group": "H, which leaves", "length_ang": 1.48, "bond_order": 0.92, "charge": -0.17}, {"atoms": "Si2–F1", "group": "F", "length_ang": 1.659, "bond_order": 0.56, "charge": -0.62, "hydrogen_bonds_accepted": 0, "angle_from_the_leaving_atom": 103}, {"atoms": "Si2–Si3", "group": "SiH₃", "length_ang": 2.348, "bond_order": 0.98, "charge": 0.36, "angle_from_the_leaving_atom": 115}, {"atoms": "Si2–H13", "group": "H", "length_ang": 1.479, "bond_order": 0.92, "charge": -0.16, "angle_from_the_leaving_atom": 113}]}, {"point": "saddle 1", "what": "Between the two ends of its descents, Si2–O5 forms and H25 moves from O5 to O12.", "unstable_mode_per_cm": "174i", "that_mode_mostly_changes": ["O5–H25", "O12–H25"], "free_energy_at_25_C_kJ_per_mol": {"ωB97M-V": 38.7, "PBE0-D3(BJ)": 35.5, "r²SCAN-D4": 29.5, "LC-ωPBE-D3(BJ)": 36.7, "ωB97M-V in C-PCM": 45.1}, "energy_without_thermal_terms_by_ωB97M-V_kJ_per_mol": -10.0, "centre": "Si2", "centre's_charge": 0.91, "centre's_neighbours": [{"atoms": "Si2–H4", "group": "H, which leaves", "length_ang": 1.482, "bond_order": 0.91, "charge": -0.18}, {"atoms": "Si2–F1", "group": "F", "length_ang": 1.715, "bond_order": 0.47, "charge": -0.66, "hydrogen_bonds_accepted": 0, "angle_from_the_leaving_atom": 95}, {"atoms": "Si2–Si3", "group": "SiH₃", "length_ang": 2.356, "bond_order": 0.96, "charge": 0.33, "angle_from_the_leaving_atom": 118}, {"atoms": "Si2–O5", "group": "O(O)", "length_ang": 2.052, "bond_order": 0.32, "charge": -0.45, "hydrogen_bonds_accepted": 1, "angle_from_the_leaving_atom": 84}, {"atoms": "Si2–H13", "group": "H", "length_ang": 1.485, "bond_order": 0.89, "charge": -0.18, "angle_from_the_leaving_atom": 119}], "other_changing_bonds": [{"atoms": "O5–H25", "length_ang": 1.311, "bond_order": 0.33}, {"atoms": "O12–H25", "length_ang": 1.123, "bond_order": 0.51}]}, {"point": "intermediate 1", "what": "an adduct", "molecules": "Si₂C₂H₈O₃F⁻ + H₃O⁺ + 2 H₂O", "free_energy_at_25_C_kJ_per_mol": {"ωB97M-V": 36.8, "PBE0-D3(BJ)": 34.0, "r²SCAN-D4": 29.5, "LC-ωPBE-D3(BJ)": 36.2, "ωB97M-V in C-PCM": 49.8}, "energy_without_thermal_terms_by_ωB97M-V_kJ_per_mol": -15.6, "centre": "Si2", "centre's_charge": 0.92, "centre's_neighbours": [{"atoms": "Si2–H4", "group": "H, which leaves", "length_ang": 1.485, "bond_order": 0.9, "charge": -0.19}, {"atoms": "Si2–F1", "group": "F", "length_ang": 1.736, "bond_order": 0.45, "charge": -0.67, "hydrogen_bonds_accepted": 0, "angle_from_the_leaving_atom": 94}, {"atoms": "Si2–Si3", "group": "SiH₃", "length_ang": 2.356, "bond_order": 0.95, "charge": 0.32, "angle_from_the_leaving_atom": 119}, {"atoms": "Si2–O5", "group": "O(O)", "length_ang": 1.96, "bond_order": 0.37, "charge": -0.49, "hydrogen_bonds_accepted": 1, "angle_from_the_leaving_atom": 87}, {"atoms": "Si2–H13", "group": "H", "length_ang": 1.489, "bond_order": 0.88, "charge": -0.19, "angle_from_the_leaving_atom": 120}]}, {"point": "saddle 2", "what": "Between the two ends of its descents, H4–O5 forms, Si2–H4 breaks, O5–O6 breaks and H26 moves from O12 to O9.", "unstable_mode_per_cm": "541i", "that_mode_mostly_changes": ["H4–O5", "O5–O6"], "free_energy_at_25_C_kJ_per_mol": {"ωB97M-V": 85.8, "PBE0-D3(BJ)": 69.5, "r²SCAN-D4": 39.1, "LC-ωPBE-D3(BJ)": 100.1, "ωB97M-V in C-PCM": 95.1}, "energy_without_thermal_terms_by_ωB97M-V_kJ_per_mol": 41.0, "centre": "Si2", "centre's_charge": 1.01, "centre's_neighbours": [{"atoms": "Si2–H4", "group": "H, which leaves", "length_ang": 1.584, "bond_order": 0.61, "charge": -0.2}, {"atoms": "Si2–F1", "group": "F", "length_ang": 1.722, "bond_order": 0.45, "charge": -0.62, "hydrogen_bonds_accepted": 1, "angle_from_the_leaving_atom": 162}, {"atoms": "Si2–Si3", "group": "SiH₃", "length_ang": 2.356, "bond_order": 0.93, "charge": 0.3, "angle_from_the_leaving_atom": 92}, {"atoms": "Si2–O5", "group": "O(O)", "length_ang": 1.725, "bond_order": 0.63, "charge": -0.53, "hydrogen_bonds_accepted": 0, "angle_from_the_leaving_atom": 67}, {"atoms": "Si2–H13", "group": "H", "length_ang": 1.489, "bond_order": 0.87, "charge": -0.2, "angle_from_the_leaving_atom": 96}], "other_changing_bonds": [{"atoms": "H4–O5", "length_ang": 1.821, "bond_order": 0.16}, {"atoms": "O5–O6", "length_ang": 1.633, "bond_order": 0.73}, {"atoms": "O9–H26", "length_ang": 1.557, "bond_order": 0.17}, {"atoms": "O12–H26", "length_ang": 1.024, "bond_order": 0.65}], "other_imaginary_modes_counted_as_real_per_cm": ["5i"]}, {"point": "the products' complex", "molecules": "Si₂H₅OF + C₂H₄O₂ + 3 H₂O", "free_energy_at_25_C_kJ_per_mol": {"ωB97M-V": -423.9, "PBE0-D3(BJ)": -418.0, "r²SCAN-D4": -416.5, "LC-ωPBE-D3(BJ)": -425.2, "ωB97M-V in C-PCM": -422.5}, "energy_without_thermal_terms_by_ωB97M-V_kJ_per_mol": -486.1, "centre": "Si2", "centre's_charge": 1.26, "centre's_neighbours": [{"atoms": "Si2–H4", "group": "H(O), which leaves", "length_ang": 2.313, "bond_order": 0, "charge": 0.39}, {"atoms": "Si2–F1", "group": "F", "length_ang": 1.645, "bond_order": 0.58, "charge": -0.61, "hydrogen_bonds_accepted": 0}, {"atoms": "Si2–Si3", "group": "SiH₃", "length_ang": 2.346, "bond_order": 0.95, "charge": 0.34}, {"atoms": "Si2–O5", "group": "OH", "length_ang": 1.646, "bond_order": 0.77, "charge": -0.89, "hydrogen_bonds_accepted": 1}, {"atoms": "Si2–H13", "group": "H", "length_ang": 1.477, "bond_order": 0.89, "charge": -0.19}]}], "barrier": {"at_25_C_kJ_per_mol": {"ωB97M-V": 85.8, "PBE0-D3(BJ)": 69.5, "r²SCAN-D4": 39.1, "LC-ωPBE-D3(BJ)": 100.1, "ωB97M-V in C-PCM": 95.1}, "range_over_the_methods_kJ_per_mol": 61.0, "that_range_as_percent_of_ωB97M-V's_barrier": 71, "by_ωB97M-V_it_runs": "from the separate reactants to saddle 2", "its_parts_by_ωB97M-V_kJ_per_mol": {"energy_in_a_vacuum": 74.4, "the_continuum": -33.3, "zero_point_energy": -1.5, "thermal_enthalpy": 0.7, "minus_T_times_entropy": 45.7}, "the_same_rise_by_the_structures'_B3LYP-D4_kJ_per_mol": 71.1}, "rates": [{"celsius": 25, "barrier_by_ωB97M-V_kJ_per_mol": 85.8, "log10_of_the_rate_per_second_with_1_mol_per_L_of_etchant": {"ωB97M-V": -2.2, "PBE0-D3(BJ)": 0.6, "r²SCAN-D4": 5.9, "LC-ωPBE-D3(BJ)": -4.7, "ωB97M-V in C-PCM": -3.9}, "log10_of_the_dilute_rate_constant_from_the_separate_reactants_by_ωB97M-V_L_per_mol_s": -2.2}, {"celsius": 80, "barrier_by_ωB97M-V_kJ_per_mol": 94.9, "log10_of_the_rate_per_second_with_1_mol_per_L_of_etchant": {"ωB97M-V": -1.2, "PBE0-D3(BJ)": 1.3, "r²SCAN-D4": 5.8, "LC-ωPBE-D3(BJ)": -3.3, "ωB97M-V in C-PCM": -2.5}}], "net_reaction": {"about": "That bond's reaction with the neutral reagent, between separate molecules in the continuum with no explicit water, each at 1 mol/L but for water, which is pure. The path's own products may differ from these, as by taking up water. Against eight measured equilibria, ωB97M-V's net reactions are 28 kJ/mol (109%) too favourable for the four in which HF replaces a borate's OH, and 6 (47%) off on average for the rest.", "smiles": "CC(=O)OO + F[SiH2][SiH3] >> CC(=O)O + O[SiH](F)[SiH3]", "free_energy_at_25_C_kJ_per_mol": {"ωB97M-V": -441.8, "PBE0-D3(BJ)": -433.0, "r²SCAN-D4": -429.4, "LC-ωPBE-D3(BJ)": -443.2, "CCSD(T)": -450.4, "ωB97M-V in C-PCM": -437.4}, "energy_without_thermal_terms_by_ωB97M-V_kJ_per_mol": -451.2}, "starts_in_the_search": 7694, "series": ["Si(SiH₃)–H, with H or F on the centre, in which what changes is the number of F groups on the centre", "SiH(SiH₃)F–H with each etchant"], "structures_ang": {"the separate cluster": ["F 0.768 0.328 -2.106", "Si 0.997 -0.154 -0.556", "Si -1.007 0.138 0.632", "H 2.106 0.674 -0.023", "H 1.417 -1.574 -0.622", "H -2.090 -0.667 0.011", "H -0.794 -0.316 2.031", "H -1.397 1.571 0.634"], "the reactants' complex": ["F -1.887 -3.715 1.888", "Si -1.118 -2.341 1.366", "Si -2.616 -1.292 -0.107", "H 0.113 -2.865 0.735", "O 0.167 -0.267 0.507", "O -0.056 0.895 1.303", "C -0.315 1.997 0.561", "C -0.652 3.155 1.448", "O -0.291 2.010 -0.652", "O 0.368 0.201 -2.695", "O 2.947 -0.591 -2.231", "O 2.715 -0.465 0.448", "H -0.845 -1.612 2.624", "H -2.088 -1.346 -1.495", "H -2.822 0.128 0.274", "H -3.936 -1.980 -0.083", "H 3.532 0.072 -2.628", "H -0.352 2.977 2.488", "H -1.743 3.301 1.406", "H -0.167 4.058 1.052", "H -0.226 -0.565 -2.671", "H 0.119 0.733 -1.908", "H 2.027 -0.297 -2.457", "H 3.031 -1.295 0.837", "H 1.192 -0.362 0.520", "H 2.903 -0.535 -0.529"], "saddle 1": ["F -2.614 -3.233 0.490", "Si -1.539 -1.903 0.362", "Si -1.123 -1.688 2.671", "H -2.524 -0.983 -0.256", "O -0.198 -0.393 -0.004", "O -0.566 0.802 0.696", "C -0.801 1.845 -0.123", "C -1.219 3.052 0.661", "O -0.684 1.795 -1.332", "O 0.704 0.094 -3.060", "O 3.118 -0.258 -1.919", "O 2.183 -0.688 0.406", "H -0.551 -2.596 -0.504", "H -2.087 -0.743 3.302", "H 0.247 -1.187 2.965", "H -1.285 -2.996 3.364", "H 3.538 -1.045 -2.300", "H -2.216 3.361 0.310", "H -0.513 3.867 0.443", "H -1.246 2.855 1.739", "H 0.700 0.638 -3.863", "H 0.191 0.613 -2.400", "H 2.267 -0.134 -2.424", "H 2.633 -0.516 -0.510", "H 1.079 -0.543 0.255", "H 2.507 -0.015 1.030"], "intermediate 1": ["F -2.876 -3.375 0.682", "Si -1.906 -2.022 0.187", "Si -0.633 -2.101 2.168", "H -3.063 -1.094 0.122", "O -0.822 -0.587 -0.590", "O -0.880 0.585 0.240", "C -0.911 1.736 -0.451", "C -1.010 2.911 0.475", "O -0.861 1.798 -1.667", "O 2.997 -0.078 0.910", "O 1.625 -0.807 -1.164", "O 1.596 1.097 -2.896", "H -1.415 -2.702 -1.042", "H -1.483 -1.793 3.354", "H 0.531 -1.176 2.211", "H -0.104 -3.480 2.377", "H 0.620 -0.775 -0.889", "H -1.938 3.455 0.240", "H -0.162 3.583 0.274", "H -1.011 2.609 1.529", "H 2.478 -0.294 1.702", "H 3.116 0.885 0.946", "H 1.714 -0.090 -1.888", "H 2.172 -0.508 -0.358", "H 0.703 1.420 -2.654", "H 1.524 0.803 -3.818"], "saddle 2": ["F 1.597 0.834 0.126", "Si 1.634 0.873 -1.595", "Si 1.834 3.213 -1.778", "H 1.197 0.730 -3.111", "O 0.138 0.038 -1.801", "O -0.604 -0.516 -0.456", "C -1.684 0.152 -0.140", "C -2.169 1.274 -1.002", "O -2.271 -0.189 0.902", "O 1.478 -1.026 2.104", "O -1.205 -4.189 1.626", "O -0.943 -1.755 2.463", "H 2.900 0.099 -1.718", "H 2.616 3.559 -3.000", "H 2.485 3.892 -0.621", "H 0.484 3.826 -1.943", "H 1.521 -0.361 1.382", "H -2.281 0.935 -2.041", "H -3.123 1.646 -0.611", "H -1.425 2.084 -1.001", "H 1.874 -0.597 2.879", "H -0.827 -4.843 2.237", "H 0.039 -1.461 2.344", "H -0.742 -4.335 0.785", "H -1.024 -2.718 2.135", "H -1.500 -1.166 1.838"], "the products' complex": ["F 2.061 -1.562 -2.762", "Si 1.553 -1.174 -1.246", "Si 0.138 -2.921 -0.575", "H 1.206 1.111 -1.177", "O 0.732 0.244 -1.396", "O -1.852 0.607 -1.120", "C -2.346 0.635 0.104", "C -3.829 0.857 0.149", "O -1.652 0.488 1.109", "O 2.557 1.477 1.760", "O 0.825 -0.614 1.478", "O 1.919 2.454 -0.681", "H 2.817 -0.987 -0.506", "H -1.179 -2.396 -0.142", "H 0.766 -3.668 0.545", "H -0.079 -3.869 -1.702", "H -0.066 -0.215 1.335", "H -4.084 1.772 -0.405", "H -4.331 0.016 -0.355", "H -4.177 0.930 1.186", "H 2.271 2.021 2.509", "H 1.933 0.707 1.743", "H 0.723 -1.211 2.234", "H -0.855 0.459 -1.142", "H 2.731 2.646 -1.174", "H 2.217 2.192 0.231"]}, "run_times": ["search by a learned potential (OrbMol-v2) plus a model of solvation (26 atoms): 688 s on 32 vCPUs (AMD EPYC).", "convergence of saddles, with the descents to their ends, by B3LYP-D4 in C-PCM water, in PySCF, 2 runs (26 atoms): 696 to 2,250 s each on 8 vCPUs (AMD EPYC).", "relaxation of the lowest candidates by B3LYP-D4 in C-PCM water, in PySCF, 3 runs (26 atoms): 389 to 520 s each on 8 vCPUs (AMD EPYC, Intel Xeon).", "vibrations by B3LYP-D4 in C-PCM water, in PySCF, 6 runs (18 to 26 atoms): 214 to 842 s each on 16 vCPUs (AMD EPYC, Intel Xeon).", "search by a learned potential (OrbMol-v2) plus a model of solvation, 4 runs (8 to 9 atoms): 22 to 279 s each on 4 vCPUs (AMD EPYC).", "relaxation of the lowest candidates by B3LYP-D4 in C-PCM water, in PySCF, 5 runs (8 to 18 atoms): 18 to 246 s each on 4 vCPUs (AMD EPYC).", "vibrations by B3LYP-D4 in C-PCM water, in PySCF, 4 runs (8 to 9 atoms): 50 to 75 s each on 4 vCPUs (AMD EPYC).", "search by a learned potential (OrbMol-v2) plus a model of solvation (18 atoms): 634 s on 16 vCPUs (AMD EPYC).", "def2-TZVPD single points in PySCF, in four functionals in SMD water, and in ωB97M-V also in C-PCM and a vacuum, 10 runs (8 to 26 atoms): 44 to 993 s each on 4 vCPUs (AMD EPYC)."]}